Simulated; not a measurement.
{"formula": "BaPd2Ga3", "space_group": "Cmcm", "property": "electric field gradients and quadrupole couplings", "method": {"name": "r²SCAN", "program": "our DFT code", "known_error": "In our tests on 74 crystals, 83 quadrupole couplings of various elements lay typically 10% from the measured ones, and within 25% four times in five, though small ones can be far off."}, "notes": ["The gradients are for atoms at rest. Vzz is the tensor's principal value of largest size. A coupling is the size of eQVzz/h, for the isotope's tabulated quadrupole moment Q (Stone, IAEA, INDC(NDS)-0833, 2021). A site's number counts its element's sites in the structure's order.", "The gradient at Pd is what is left of large parts that cancel. In our repeats of gradients over 0.3 × 10²¹ V/m² that passed our other checks, our DFT code's and VASP's sizes differed by over a quarter at 3 of 36 sites of Pd and 12 of 55 of Pt."], "caution": "Some of these results are doubtful; see the notes after them.", "structure": {"cell": {"a": 10.718, "b": 8.08, "c": 5.562}, "sites": [["Ba", "4c", 0, 0.1571, 0.25], ["Pd", "8e", 0.2994, 0, 0], ["Ga", "4c", 0, 0.5782, 0.25], ["Ga", "8g", 0.1921, 0.7783, 0.25]], "relaxed_in": "r²SCAN", "starting_structure": "a calculated one from the Alexandria database"}, "values": {"sites": {"Ba": {"Vzz_1e21_V_per_m2": -10.8, "asymmetry": 0.44, "isotope": "137Ba", "quadrupole_coupling_size_MHz": 61.5, "highest_NQR_line_MHz": 31.7}, "Pd": {"Vzz_1e21_V_per_m2": -4.19, "asymmetry": 0.6, "isotope": "105Pd", "quadrupole_coupling_size_MHz": 66.8, "highest_NQR_line_MHz": 18.9}, "Ga1": {"Vzz_1e21_V_per_m2": -5.06, "asymmetry": 0.03, "Vzz_axis": "along a", "isotope": "69Ga", "quadrupole_coupling_size_MHz": 20.9, "highest_NQR_line_MHz": 10.5}, "Ga2": {"Vzz_1e21_V_per_m2": -7.6, "asymmetry": 0.35, "Vzz_axis": "at 35° to its shortest bond (to Pd)", "isotope": "69Ga", "quadrupole_coupling_size_MHz": 31.4, "highest_NQR_line_MHz": 16.0}}}, "ground_state": {"method": "r²SCAN", "program": "our DFT code", "energy_above_hull_meV_per_atom": 0, "magnetic_order": "none"}, "notes_on_the_results": {"notes": ["By Löwdin's projections, Ga1's p orbital along the axis of Vzz holds 0.79 electrons, and the two across it 0.71 each on average; Ga2's p orbital along the axis of Vzz holds 0.82 electrons, and the two across it 0.66 each on average. These counts move charge from anions to cations, so they compare only between sites with like neighbours, and to about 0.03 electron. In our tests an imbalance of under 0.2 electron followed the gradient poorly.", "At Ba and Pd, a coarser mesh of k-points may change the gradient by up to a quarter, or by 0.04 × 10²¹ V/m² where it is small."]}, "run_times": {"this_property": ["Our DFT code, r²SCAN single point with electric field gradients (12 atoms, 768 k-points): 20 s on 16 vCPUs (AMD EPYC).", "Our DFT code, r²SCAN single point with electric field gradients (12 atoms, 360 k-points): 37 s on 4 vCPUs (AMD EPYC).", "Our DFT code, r²SCAN single point (12 atoms, 360 k-points): 82 s on 4 vCPUs (AMD EPYC).", "Together these used 13 vCPU-minutes."]}}